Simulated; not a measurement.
{"formula": "Ca3In", "space_group": "P6_3/mmc", "property": "relaxed structure and formation energy", "method": {"name": "r²SCAN", "program": "dft", "known_error": "On alloys and other crystals with few anions or none in our tests, it missed measured formation enthalpies by 0.05 eV per atom and volumes by 1.5% on average. Its competing phases and elements may have used any of our builds. Put on one zero, their energies agreed within 0.13 meV per atom in nine of ten, but about one magnetic run in fifty ended in another state."}, "notes": ["A learned potential took the relaxation's first steps, and DFT finished it. No distortion of lower symmetry was looked for, except any that an order of spins or orbitals brings, so the crystal may be unstable against one.", "The hull is built from a list of measured and predicted phases of these elements, in the same method. Most of those were relaxed by a learned potential and then loosely by DFT, which in a few left the potential's cell as it was.", "The states at the Fermi level are averaged over about 0.1 eV.", "A label such as Ca1 counts that element's sites, in the structure's order.", "The formation energy is relative to fcc Ca and tetragonal In."], "caution": "Some of these results are doubtful; see the notes after them.", "structure": {"cell": {"a": 5.583, "c": 10.104}, "sites": [["Ca", "2b", 0, 0, 0.25], ["Ca", "4f", "1/3", "2/3", 0.574], ["In", "2c", "1/3", "2/3", 0.25]], "relaxed_in": "r²SCAN", "before_relaxation": {"source": "a calculated one from the Alexandria database", "space_group": "P6_3/mmc", "cell": {"a": 5.611, "c": 10.125}, "sites": [["Ca", "2b", 0, 0, 0.25], ["Ca", "4f", "1/3", "2/3", 0.5733], ["In", "2c", "1/3", "2/3", 0.25]]}}, "values": {"formation_energy_eV_per_atom": -0.358, "energy_above_hull_meV_per_atom": 29, "cohesive_energy_eV_per_atom": 2.52, "band_gap_eV": 0.0, "states_at_fermi_level_per_eV_per_atom": 0.31, "unenhanced_sommerfeld_coefficient_mJ_per_K2_per_mol_of_atoms": 0.74, "density_g_per_cm3": 2.86, "volume_Å3_per_atom": 34.09, "magnetic_order": "ferromagnetic", "kind_of_order_is_decided_in_this_method": false, "net_moment_μB_per_formula_unit": 0.85, "dimensions_of_bonding": 3, "is_polar": false, "nearest_neighbours_Å": {"Ca–In": 3.22}, "neighbours": {"Ca1": "3 In at 3.22 Å and 6 Ca at 3.68 Å", "Ca2": "4 In (1 at 3.27 and 3 at 3.68 Å) and 7 Ca (3 at 3.55, 1 at 3.56 and 3 at 3.68 Å)", "In": "11 Ca (3 at 3.22, 2 at 3.27 and 6 at 3.68 Å)"}, "lowest_mixture_of_other_formulas": [{"formula": "Ca8In3", "space_group": "P-1", "share_of_atoms": 0.917, "formation_energy_eV_per_atom": -0.423, "structure_is_from": "the Materials Project"}, {"formula": "Ca", "share_of_atoms": 0.083}], "energy_above_that_mixture_meV_per_atom": 29}, "notes_on_the_results": {"notes": ["Another structure of this formula, one built by analogy with a form of Ca₃Tl, in space group P6_3/mmc too but with its atoms arranged differently, lies 35 meV per atom above the crystal.", "The relaxed crystal is itself among the listed phases, one from Alexandria.", "The magnetic order is undecided, since a rougher run with opposed spins, which are slight within the atomic spheres, ended near or below parallel spins and wasn't followed up. DFT often gives a metal weak moments that the real one lacks, so this one's may not be real."]}, "run_times": {"relaxation_and_ground_state": ["The learned potential PET-MAD, first guess at the structure, which DFT may not use (8 atoms): 16 s on 4 vCPUs (AMD EPYC).", "r²SCAN single point, 13 runs (8 atoms): from 7 s (405 k-points) to 69 s (196 k-points, spin-polarised, light settings) on 4 vCPUs, summing to 6.6 min.", "r²SCAN relaxation, 2 runs (8 atoms): 6 s (405 k-points, 4 steps) and 12 s (196 k-points, spin-polarised, 5 steps) on 16 vCPUs (AMD EPYC).", "r²SCAN relaxation (8 atoms, 196 k-points, 4 steps): 16 s on 4 vCPUs (AMD EPYC).", "r²SCAN single point with band energies, 2 runs (8 atoms, 405 k-points, spin-polarised): 13 s (bands at 90 k-points) and 21 s (bands at 37 k-points) on 16 vCPUs.", "Together these used 42 vCPU-minutes."]}}